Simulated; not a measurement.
{"material": "amorphous Sb₅₅Te₄₅", "family": "selector and phase-change alloys", "design": {"base": "Sb", "second": "Te", "second_percent": 45, "third": null, "third_percent": 0, "fourth": null, "fourth_percent": 0}, "nominal_atomic_percent": {"Sb": 55.0, "Te": 45.0}, "method": "One cell of this glass, which learned potentials quenched from the melt and DFT then relaxed. One cell's values scatter about the glass's. The melts were cooled under a load, which was chosen to bring six trial glasses near their measured densities. So fast a quench leaves more disorder than a real glass has, and the composition may really crystallise or unmix. VASP then calculated the cells in r²SCAN+rVV10 at one k-point, without spin. A cell counts as relaxed if no force is over 0.15 eV/Å. A learned potential proposes how the ions follow a strain or a field, and directions in which it slides are pinned. That can leave one cell's modulus a fifth too high. The moduli are Voigt's averages, an upper bound. Neighbours are counted within 0.4 Å of the sum of their covalent radii but not across four-membered rings, and their means are over the atoms. The mean bond length averages each kind of bond's median. The formation energy is from the elements' crystals and molecules, whose runs had their own cutoff and k-meshes, with no correction. The electrons' responses are plain r²SCAN's. The spectrum is of independent electrons on a finer mesh, with the empty bands raised by HSE06's shift. Tauc's line is fitted where α is 100,000 to 400,000 per cm. The index is at 1550 nm, from that spectrum alone. The index leaves out the defects' absorption, below the Tauc gap or under 0.25 eV in r²SCAN. A nearly gapless cell's index can be a fifth from the others'.", "check_against_measurements": {"summary": "Against measurements on chalcogenide films and glasses, this method's mean error, and its root-mean-square error in a change, were: density 3% low and 4% (32 cases, and 1 with no value); Young's modulus 14% low and 20% (32 cases); index 7% high and 11% (18 cases); dielectric constant κ 4% high and 24% (8 cases, and 2 with no value); Tauc gap 22% low and 29% (27 cases). Over amorphous materials of all sorts, they were 1% high and 2% for 50 bond lengths, and 1% high and 13% for 53 coordination numbers. Between like materials the Tauc gap did no better than predicting no change. There were too few cases to judge dielectric constant κ. No formation energy or thermal conductivity was compared.", "properties": {"density": {"bar": "met", "least_change_taken_as_resolved": "10%"}, "Young's modulus": {"bar": "missed, with an error in a change of 20%, against a bar of 13% and 44% for predicting no change", "least_change_taken_as_resolved": "22%"}, "refractive index": {"bar": "missed, with an error in a change of 11%, against a bar of 3.5% and 22% for predicting no change", "least_change_taken_as_resolved": "13%"}, "mean bond length": {"bar": "missed, with an error in a change of 2.7% among films, against a bar of 2% and 22% for predicting no change", "least_change_taken_as_resolved": "4%"}, "mean coordination number": {"bar": "missed, with an error in a change of 13% (15% among films), against a bar of 10% and 69% for predicting no change", "least_change_taken_as_resolved": "17%"}}, "failed": {"Tauc gap, between like materials": "an error in a change of 29%, against a bar of 9% and 24% for predicting no change"}}, "atoms_in_the_cell": {"Sb": 56, "Te": 46}, "density_g_per_cm3": 6.021, "youngs_modulus_gpa": 26.785, "mean_coordination": 2.784, "mean_bond_length_angstrom": 2.921, "formation_energy_ev_per_atom": 0.032, "refractive_index": 5.874, "tauc_gap_ev": 0.381, "bulk_modulus_gpa": 21.307, "shear_modulus_gpa": 10.378, "hse06_gap_between_levels_at_gamma_ev": 0.726, "failures": ["It gave no response to a field. Its gap in r²SCAN is under 0.25 eV, which is too narrow for a finite field."], "structure_from_the_learned_potential": {"cubic_cell_side_angstrom": 14.983, "positions_angstrom": {"Sb": [[12.078, 7.537, 4.243], [1.064, 13.569, 6.687], [8.483, 9.27, 2.752], [13.184, 11.519, 8.671], [1.665, 1.421, 6.827], [7.631, 12.975, 3.823], [9.268, 0.267, 6.892], [4.563, 3.797, 6.803], [4.061, 7.487, 8.213], [12.726, 9.453, 10.602], [7.424, 7.918, 10.248], [4.84, 9.502, 14.344], [8.579, 5.669, 11.648], [13.911, 4.078, 13.051], [5.115, 3.072, 1.68], [0.762, 10.169, 12.227], [14.221, 0.608, 3.386], [14.075, 10.07, 14.567], [7.395, 7.443, 0.712], [12.336, 13.839, 0.199], [14.941, 0.465, 13.315], [12.312, 9.909, 6.144], [7.487, 14.101, 11.338], [10.18, 14.33, 4.27], [14.595, 2.762, 5.212], [8.928, 11.008, 8.475], [0.862, 6.269, 5.682], [8.664, 5.324, 2.261], [3.252, 11.486, 12.962], [5.407, 3.108, 11.43], [11.286, 12.058, 2.427], [5.328, 11.733, 1.175], [2.027, 14.044, 14.82], [1.618, 7.476, 12.86], [2.039, 1.316, 11.369], [2.711, 11.096, 2.632], [8.086, 0.12, 0.488], [0.71, 6.377, 10.302], [5.345, 0.773, 5.714], [3.697, 11.42, 6.991], [13.672, 11.341, 4.031], [13.122, 0.154, 9.093], [1.928, 0.719, 2.333], [11.211, 5.878, 0.719], [6.203, 5.329, 13.276], [9.672, 9.817, 13.941], [0.341, 5.357, 1.855], [12.011, 11.276, 12.859], [12.441, 1.732, 1.289], [4.924, 7.032, 2.277], [5.966, 14.069, 13.75], [1.733, 10.002, 5.302], [10.511, 4.363, 5.859], [4.718, 10.647, 10.625], [13.428, 13.774, 5.475], [12.242, 3.848, 9.013]], "Te": [[11.816, 1.79, 10.962], [0.506, 2.684, 0.277], [3.62, 5.239, 0.463], [12.908, 5.941, 10.884], [2.26, 10.249, 9.153], [10.374, 8.624, 9.041], [1.808, 4.388, 12.03], [9.57, 4.584, 8.538], [14.285, 13.298, 11.11], [11.25, 9.187, 1.652], [14.119, 6.742, 14.275], [4.348, 1.431, 13.57], [4.647, 7.421, 11.231], [7.721, 10.326, 11.811], [0.202, 12.296, 1.155], [14.872, 8.613, 7.412], [10.234, 14.828, 13.53], [12.7, 6.017, 6.644], [6.735, 13.419, 6.51], [9.655, 11.156, 5.683], [1.939, 3.973, 3.952], [2.589, 8.739, 0.961], [10.472, 7.232, 13.023], [6.013, 4.708, 3.807], [7.521, 3.368, 0.104], [3.344, 7.64, 5.228], [12.743, 4.501, 2.874], [10.816, 12.864, 9.514], [5.836, 14.936, 2.695], [8.278, 12.16, 0.677], [2.095, 13.563, 10.409], [4.695, 1.535, 8.537], [5.125, 13.458, 9.765], [2.233, 4.844, 8.008], [5.548, 10.316, 3.627], [5.872, 9.624, 7.387], [9.977, 1.777, 2.799], [14.89, 7.949, 3.27], [8.963, 7.175, 4.654], [11.81, 1.846, 6.568], [0.226, 2.108, 9.166], [6.321, 5.781, 7.758], [11.07, 3.562, 14.084], [7.928, 1.902, 11.159], [7.743, 2.357, 5.778], [2.844, 13.786, 4.44]]}}, "structure_relaxed_by_dft": {"cubic_cell_side_angstrom": 15.182, "positions_angstrom": {"Sb": [[12.262, 7.562, 4.278], [1.157, 13.787, 6.71], [8.717, 9.355, 2.768], [13.331, 11.66, 8.685], [1.653, 1.443, 6.877], [7.781, 13.162, 3.879], [9.38, 0.351, 7.076], [4.513, 3.768, 6.904], [4.164, 7.532, 8.302], [12.867, 9.591, 10.677], [7.521, 7.991, 10.425], [4.895, 9.59, 14.49], [8.693, 5.686, 11.791], [14.215, 4.17, 13.316], [5.195, 3.121, 1.65], [0.756, 10.203, 12.438], [14.417, 0.597, 3.459], [14.155, 10.279, 14.694], [7.534, 7.555, 0.772], [12.496, 14.131, 0.163], [15.182, 0.616, 13.447], [12.474, 10.073, 6.239], [7.495, 14.282, 11.465], [10.32, 14.525, 4.415], [14.77, 2.771, 5.298], [9.014, 11.201, 8.556], [0.741, 6.414, 5.859], [8.797, 5.406, 2.213], [3.215, 11.574, 13.16], [5.519, 3.229, 11.5], [11.352, 12.418, 2.404], [5.473, 11.889, 1.056], [1.92, 14.271, 15.075], [1.644, 7.607, 13.238], [2.157, 1.362, 11.465], [2.896, 11.129, 2.767], [8.199, 0.078, 0.412], [0.901, 6.378, 10.651], [5.481, 0.765, 5.801], [3.842, 11.439, 7.077], [13.702, 11.624, 4.029], [13.368, 0.205, 9.247], [1.923, 0.735, 2.389], [11.307, 5.977, 0.652], [6.319, 5.348, 13.413], [9.823, 9.831, 14.104], [0.28, 5.425, 1.986], [12.049, 11.376, 12.919], [12.537, 1.74, 1.41], [5.093, 7.11, 2.417], [5.993, 14.357, 13.904], [1.772, 10.167, 5.371], [10.654, 4.45, 5.969], [4.732, 10.783, 10.819], [13.681, 13.995, 5.606], [12.422, 3.937, 9.086]], "Te": [[11.907, 1.844, 11.007], [0.422, 2.763, 0.447], [3.702, 5.365, 0.614], [13.275, 5.922, 11.074], [2.39, 10.284, 9.237], [10.474, 8.829, 9.271], [1.98, 4.369, 12.324], [9.721, 4.765, 8.673], [14.485, 13.639, 11.324], [11.464, 9.309, 1.738], [14.348, 6.855, 14.51], [4.404, 1.548, 13.605], [4.757, 7.453, 11.311], [7.713, 10.273, 12.151], [0.16, 12.4, 1.132], [15.064, 8.797, 7.574], [10.363, 14.99, 13.645], [12.738, 6.207, 6.809], [6.873, 13.59, 6.564], [9.792, 11.257, 5.839], [1.841, 4.068, 4.086], [2.743, 8.798, 1.038], [10.631, 7.243, 13.146], [6.017, 4.674, 3.84], [7.613, 3.449, 0.059], [3.255, 7.729, 5.305], [12.807, 4.656, 2.987], [10.985, 13.085, 9.408], [6.045, 15.129, 2.741], [8.273, 12.295, 0.336], [2.111, 13.784, 10.545], [4.814, 1.497, 8.601], [5.128, 13.568, 9.912], [2.267, 4.958, 8.171], [5.628, 10.518, 3.539], [6.006, 9.637, 7.406], [10.054, 1.724, 2.925], [15.032, 8.057, 3.424], [9.052, 7.276, 4.633], [11.881, 1.903, 6.661], [0.245, 2.196, 9.241], [6.357, 5.726, 7.756], [11.407, 3.588, 14.242], [7.977, 1.871, 11.224], [7.878, 2.36, 5.808], [2.891, 13.965, 4.455]]}}, "run_times": ["melt and quench on a learned NEP in LAMMPS, and an anneal on PET-MAD-S 1.6, 6 runs (98 to 102 atoms): 1,065 to 1,682 s each on 4 vCPUs (AMD EPYC, Intel Xeon).", "r²SCAN+rVV10 relaxation in VASP, 6 runs (98 to 102 atoms): 695 to 2,007 s each on 16 vCPUs (AMD EPYC, Intel Xeon).", "a step, with no result, 4 runs: 113 to 16,824 s each on 16 vCPUs (AMD EPYC, Intel Xeon).", "r²SCAN+rVV10 elastic constants in VASP, 6 runs (98 to 102 atoms): 884 to 3,584 s each on 16 vCPUs (AMD EPYC, Intel Xeon).", "HSE06 levels in VASP, 4 runs (98 to 102 atoms): 160 to 398 s each on 16 vCPUs (AMD EPYC, Intel Xeon).", "r²SCAN optical spectrum in VASP, 4 runs (98 to 102 atoms): 417 to 1,102 s each on 16 vCPUs (AMD EPYC, Intel Xeon)."]}